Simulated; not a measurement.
{"formula": "Mg5Pd2Pt", "space_group": "Pbam", "property": "optical response and colour of a metal", "method": {"name": "r²SCAN", "program": "dft", "known_error": "In our tests on 21 metals, its reflectance near 633 nm missed the measured one by 4 percentage points in the median, but by 19 to 28 in copper, TiN and AuAl₂, and in an earlier test by 38 in VN."}, "notes": ["The spectrum is that of independent particles, without local fields or spin–orbit coupling. The free electrons' damping isn't calculated, but taken as 0.1 eV. The transitions between bands are smeared by 0.1 eV, and their lifetimes, which would smooth peaks and dips, are left out.", "A reflectance is a flat surface's at normal incidence, and the colour is that of its mirror reflection in daylight. They and ε are means over polarisations. The film is free-standing and has that mean ε, and the sunlight is AM1.5G. The sphere is far smaller than the wavelength, and a value for a range is a mean over photon energy.", "The lowest plasmon is taken as the first energy at which ε₁ rises through zero with an ε₂ under 2, or under 5 if that zero is sharp. The strongest peak of energy loss can lie far higher. Over 8 eV ε₁ often grazes zero, so the plasmon can be many eV wide, and another zero could have counted. Its energy hasn't been tested against measurement."], "structure": {"cell": {"a": 5.61, "b": 10.991, "c": 4.388}, "sites": [["Mg", "2a", 0, 0, 0], ["Mg", "4g", 0.1093, 0.2663, 0], ["Mg", "4h", 0.1755, 0.6067, 0.5], ["Pd", "4h", 0.1653, 0.8615, 0.5], ["Pt", "2c", 0, 0.5, 0]], "relaxed_in": "r²SCAN", "starting_structure": "a calculated one from the Alexandria database"}, "values": {"unscreened_plasma_energy_of_free_electrons_eV": 5.28, "least_unscreened_plasma_energy_over_polarisations_eV": 5.07, "polarisation_of_plasmon_and_onset": "none, as they are those of the mean ε", "lowest_plasmon_eV": 8.19, "interband_onset_eV": null, "reflectance_percent": {"450 nm": 59, "550 nm": 68, "633 nm": 73, "650 nm": 75}, "permittivity_at_633_nm": {"ε1": -12, "ε2": 10}, "interband_ε2": {"0.5 eV": 148, "0.75 eV": 79, "1 eV": 41, "1.25 eV": 22, "1.5 eV": 14, "2 eV": 9.9, "3 eV": 6.8, "5 eV": 3.9}, "plasmonic_quality_−ε1/ε2_at_633_nm": 1.2, "colour_CIELAB": {"L*": 86, "a*": 0, "b*": 8, "C*": 8}, "sunlight_absorbed_by_an_opaque_piece_percent": 24, "daylight_through_a_10_nm_film_percent": 36, "width_of_hyperbolic_range_eV": 0.0, "absorption_of_a_small_sphere_in_water_um2_per_um3": {"400 to 700 nm": 26, "700 to 1350 nm": 2.6}, "mean_interband_ε2_from_800_to_2500_nm": 52}, "ground_state": {"method": "r²SCAN", "program": "dft", "energy_above_hull_meV_per_atom": 48, "magnetic_order": "none"}, "notes_on_the_results": {"notes": ["The free electrons' plasma energy is 5.28 eV (5.1 along a, 5.2 along b and 5.6 along c). With the transitions between bands, the lowest plasmon lies at 8.19 eV, where the mean ε₁ rises through zero and ε₂, with the free electrons' part, is 1.9. By axis, the lowest plasmons are: 7.93 eV along a, none under 8 eV along b and none under 8 eV along c.", "The mean ε₂ of the transitions between bands is already over 1 at 0.3 eV, the lowest energy that is looked at, so no onset is given. A clear window, in which it stays under 1 just above the plasmon, is looked for only where the plasmon lies under 5 eV.", "At 633 nm, depending on the polarisation, it reflects 70% along a, 75% along b and 73% along c, a contrast of 5 points.", "The absorption of a small sphere of it in water has no strong, clear peak between 0.5 and 5 eV, but rises to 132 μm² per μm³ by 5 eV. The sphere's plasmon needs ε₁ near −3.5 and a small ε₂.", "From 7.93 eV to 8 eV, the highest that is looked at, ε₁ is negative for one polarisation and positive for another. But to count as hyperbolic it has to be larger in size than ε₂ in both, and no such range is 0.05 eV wide. Within that stretch it comes nearest at 7.99 eV, where ε is 0.05 + 1.9i along a, −0.14 + 2.0i along b and −0.25 + 2.0i along c."]}, "run_times": {"this_property": ["r²SCAN single point with independent-particle optics (16 atoms, 216 k-points, 217 bands, k·p interpolation between the k-points): 6.8 min on 4 vCPUs (Intel Xeon)."]}}